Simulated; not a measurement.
{"series": "The ions of TiFₙ(OH)2, in the gas", "what_changes": "the number of F ligands, n", "about": "These values are gathered from the members' own records, and the series may have further members that aren't given here. A pair of members is compared in the methods that have both. The methods disagree on it if two put it in opposite orders, each by more than any stated margin, and it's otherwise too close to tell if one is within that margin. Signs are counted likewise. A percentage is null where the mean size is within the margin. Agreement between methods doesn't show that they're right.", "quantities": [{"quantity": "the vertical ionisation energy, in eV", "methods_and_checks": ["Single points in PySCF, in a triple-zeta basis with diffuse functions (quadruple zeta for CCSD(T)), on ωB97X-D3(BJ) structures, with a shared spin–orbit shift and, unless the value is vertical, zero-point energy. A member may never have been made. The check that follows covers only the members that are marked as within it. On 24 measured vertical ionisation energies of transition metals' compounds (d⁰ and d¹⁰ halides and oxides, metallocenes and two carbonyls), ωB97M-V is off by a mean of 0.22 eV (2.3%), which passes the limit of 5% that was set beforehand, as do its trends."], "members": [{"member": "TiF(OH)2", "note": "CCSD(T) is unsure, since its triples move it by 0.61 eV for this value.", "ωB97M-V": 8.4, "PBE0-D3(BJ)": 8.31, "r²SCAN-D4": 7.99, "B2GP-PLYP-D3(BJ)": 8.17, "CCSD(T)": 8.25}, {"member": "TiF2(OH)2", "ωB97M-V": 12.52, "PBE0-D3(BJ)": 12.22, "r²SCAN-D4": 11.9, "B2GP-PLYP-D3(BJ)": 12.52, "CCSD(T)": 12.58}], "agreement": {"margin": 0.05, "all methods": {"on_each_member's_sign": {"agree": 2, "disagree": 0}, "on_each_pair's_order": {"agree": 1, "disagree": 0}}, "PBE0-D3(BJ) against ωB97M-V": {"on_each_member's_sign": {"agree": 2, "disagree": 0}, "on_each_pair's_order": {"agree": 1, "disagree": 0}, "mean_difference": -0.195, "mean_absolute_difference_as_percent_of_the_mean_size": 1.9, "mean_absolute_difference_in_changes_between_members_as_percent_of_their_mean_size": 5.1}, "r²SCAN-D4 against ωB97M-V": {"on_each_member's_sign": {"agree": 2, "disagree": 0}, "on_each_pair's_order": {"agree": 1, "disagree": 0}, "mean_difference": -0.515, "mean_absolute_difference_as_percent_of_the_mean_size": 4.9, "mean_absolute_difference_in_changes_between_members_as_percent_of_their_mean_size": 5.1}, "B2GP-PLYP-D3(BJ) against ωB97M-V": {"on_each_member's_sign": {"agree": 2, "disagree": 0}, "on_each_pair's_order": {"agree": 1, "disagree": 0}, "mean_difference": -0.115, "mean_absolute_difference_as_percent_of_the_mean_size": 1.1, "mean_absolute_difference_in_changes_between_members_as_percent_of_their_mean_size": 5.6}, "CCSD(T) against ωB97M-V": {"on_each_member's_sign": {"agree": 2, "disagree": 0}, "on_each_pair's_order": {"agree": 1, "disagree": 0}, "mean_difference": -0.045, "mean_absolute_difference_as_percent_of_the_mean_size": 1.0, "mean_absolute_difference_in_changes_between_members_as_percent_of_their_mean_size": 5.1}}}, {"quantity": "the adiabatic ionisation energy, in eV", "methods_and_checks": ["Single points in PySCF, in a triple-zeta basis with diffuse functions (quadruple zeta for CCSD(T)), on ωB97X-D3(BJ) structures, with a shared spin–orbit shift and, unless the value is vertical, zero-point energy. A member may never have been made. Each ion has the lowest form that any start reached. Other isomers weren't searched for, and may lie lower. The check that follows covers only the members that are marked as within it. On 23 measured adiabatic ionisation energies of transition metals' compounds (small oxides, carbonyls, Cp compounds and three monofluorides), ωB97M-V is off by a mean of 0.22 eV (2.9%), which passes the limit of 5% that was set beforehand, as do its trends."], "members": [{"member": "TiF(OH)2", "ωB97M-V": 8.06, "PBE0-D3(BJ)": 7.94, "r²SCAN-D4": 7.69, "B2GP-PLYP-D3(BJ)": 7.89, "CCSD(T)": 7.97}, {"member": "TiF2(OH)2", "ωB97M-V": 11.42, "PBE0-D3(BJ)": 11.32, "r²SCAN-D4": 11.26, "B2GP-PLYP-D3(BJ)": 11.42, "CCSD(T)": 11.49}], "agreement": {"margin": 0.05, "all methods": {"on_each_member's_sign": {"agree": 2, "disagree": 0}, "on_each_pair's_order": {"agree": 1, "disagree": 0}}, "PBE0-D3(BJ) against ωB97M-V": {"on_each_member's_sign": {"agree": 2, "disagree": 0}, "on_each_pair's_order": {"agree": 1, "disagree": 0}, "mean_difference": -0.11, "mean_absolute_difference_as_percent_of_the_mean_size": 1.1, "mean_absolute_difference_in_changes_between_members_as_percent_of_their_mean_size": 0.6}, "r²SCAN-D4 against ωB97M-V": {"on_each_member's_sign": {"agree": 2, "disagree": 0}, "on_each_pair's_order": {"agree": 1, "disagree": 0}, "mean_difference": -0.265, "mean_absolute_difference_as_percent_of_the_mean_size": 2.7, "mean_absolute_difference_in_changes_between_members_as_percent_of_their_mean_size": 6.2}, "B2GP-PLYP-D3(BJ) against ωB97M-V": {"on_each_member's_sign": {"agree": 2, "disagree": 0}, "on_each_pair's_order": {"agree": 1, "disagree": 0}, "mean_difference": -0.085, "mean_absolute_difference_as_percent_of_the_mean_size": 0.9, "mean_absolute_difference_in_changes_between_members_as_percent_of_their_mean_size": 5.1}, "CCSD(T) against ωB97M-V": {"on_each_member's_sign": {"agree": 2, "disagree": 0}, "on_each_pair's_order": {"agree": 1, "disagree": 0}, "mean_difference": -0.01, "mean_absolute_difference_as_percent_of_the_mean_size": 0.8, "mean_absolute_difference_in_changes_between_members_as_percent_of_their_mean_size": 4.8}}}, {"quantity": "the adiabatic electron affinity, in eV", "methods_and_checks": ["Single points in PySCF, in a triple-zeta basis with diffuse functions (quadruple zeta for CCSD(T)), on ωB97X-D3(BJ) structures, with a shared spin–orbit shift and, unless the value is vertical, zero-point energy. A member may never have been made. Each ion has the lowest form that any start reached. Other isomers weren't searched for, and may lie lower. The check that follows covers only the members that are marked as within it. On 36 measured adiabatic electron affinities of transition metals' compounds (mostly oxides and carbonyls, with only two halides), ωB97M-V is off by a mean of 0.20 eV (9.8%), which passes the limit of 12% that was set beforehand, as do its trends."], "members": [{"member": "TiF(OH)2", "note": "In the reference determinant of CCSD(T), TiF(OH)2⁻ is a mixture of spins (⟨S²⟩ is 0.47, against 0.00 for a pure singlet), which makes CCSD(T) less sure.", "ωB97M-V": 0.41, "PBE0-D3(BJ)": 0.29, "r²SCAN-D4": 0.35, "B2GP-PLYP-D3(BJ)": 0.34, "CCSD(T)": 0.41}, {"member": "TiF2(OH)2", "ωB97M-V": 1.05, "PBE0-D3(BJ)": 0.87, "r²SCAN-D4": 0.54, "B2GP-PLYP-D3(BJ)": 0.89, "CCSD(T)": 0.92}], "agreement": {"margin": 0.05, "all methods": {"on_each_member's_sign": {"agree": 2, "disagree": 0}, "on_each_pair's_order": {"agree": 1, "disagree": 0}}, "PBE0-D3(BJ) against ωB97M-V": {"on_each_member's_sign": {"agree": 2, "disagree": 0}, "on_each_pair's_order": {"agree": 1, "disagree": 0}, "mean_difference": -0.15, "mean_absolute_difference_as_percent_of_the_mean_size": 20.5, "mean_absolute_difference_in_changes_between_members_as_percent_of_their_mean_size": 9.4}, "r²SCAN-D4 against ωB97M-V": {"on_each_member's_sign": {"agree": 2, "disagree": 0}, "on_each_pair's_order": {"agree": 1, "disagree": 0}, "mean_difference": -0.285, "mean_absolute_difference_as_percent_of_the_mean_size": 39.0, "mean_absolute_difference_in_changes_between_members_as_percent_of_their_mean_size": 70.3}, "B2GP-PLYP-D3(BJ) against ωB97M-V": {"on_each_member's_sign": {"agree": 2, "disagree": 0}, "on_each_pair's_order": {"agree": 1, "disagree": 0}, "mean_difference": -0.115, "mean_absolute_difference_as_percent_of_the_mean_size": 15.8, "mean_absolute_difference_in_changes_between_members_as_percent_of_their_mean_size": 14.1}, "CCSD(T) against ωB97M-V": {"on_each_member's_sign": {"agree": 2, "disagree": 0}, "on_each_pair's_order": {"agree": 1, "disagree": 0}, "mean_difference": -0.065, "mean_absolute_difference_as_percent_of_the_mean_size": 8.9, "mean_absolute_difference_in_changes_between_members_as_percent_of_their_mean_size": 20.3}}}, {"quantity": "the peak of the total cross section for ionisation by electrons, in Å²", "methods_and_checks": ["The binary-encounter-Bethe (BEB) model, on PySCF's Hartree–Fock orbitals with its threshold moved to DFT's ionisation energy, or on G₀W₀'s levels from ωB97X-D3(BJ). Both have core potentials beyond Ne. On 1 measured peak cross section of a transition metal's compound, BEB on Hartree–Fock's levels is off by 0.30 Å² (2.0%), but that is too few to judge."], "members": [{"member": "TiF(OH)2", "BEB on Hartree–Fock's levels": 7.64, "BEB on G₀W₀'s levels": 9.05}, {"member": "TiF2(OH)2", "BEB on Hartree–Fock's levels": 8.18, "BEB on G₀W₀'s levels": 9.65}], "agreement": {"BEB on G₀W₀'s levels against BEB on Hartree–Fock's levels": {"on_each_member's_sign": {"agree": 2, "disagree": 0}, "on_each_pair's_order": {"agree": 1, "disagree": 0}, "mean_difference": 1.44, "mean_absolute_difference_as_percent_of_the_mean_size": 18.2, "mean_absolute_difference_in_changes_between_members_as_percent_of_their_mean_size": 11.1}}}, {"quantity": "the mean static electronic polarisability, in Å³", "methods_and_checks": ["ωB97M-V without its VV10 term, in PySCF, with all electrons in x2c-TZVPPall and diffuse functions. The polarisability is the electronic part alone, from the dipole in small static fields. The check that follows covers only the members that are marked as within it. On 16 measured polarisabilities (of hydrides, halides, three metallocenes and OsO4), ωB97M-V is off by a mean of 0.31 Å³ (3.6%), which passes the limit of 6% that was set beforehand, as do its trends."], "members": [{"member": "TiF(OH)2", "ωB97M-V": 6.35}, {"member": "TiF2(OH)2", "ωB97M-V": 6.41}]}]}